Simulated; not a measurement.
{"formula": "Ba3Pt2Au", "space_group": "Cmmm", "property": "Bader charges", "method": {"name": "r²SCAN, with Bader's analysis of the density", "program": "our DFT code", "known_error": "In our tests on over 100 crystals, our DFT code's and VASP's mean charges of an element differed by 0.01 e in the median, and by about 0.3 e at most, in perchlorates, where our DFT code's match a calculation with all the electrons."}, "notes": ["A Bader charge is not an oxidation state: in a salt it's usually smaller, and in an alloy it also counts how the atoms share the space.", "Our own script averages the atoms' charges, and gives any maximum of the density on a bond between two like atoms of a non-metal or metalloid to those atoms.", "Electrons between the atoms, as in an electride, count as an atom's unless the density has a maximum there.", "The values leave out spin–orbit coupling."], "values": {"mean_charges_e": {"Ba": 1.24, "Pt": -1.36, "Au": -1.01}, "mean_basin_volumes_Å3": {"Ba": 25.2, "Pt": 32.9, "Au": 32.5}}, "structure": {"cell": {"a": 5.496, "b": 16.324, "c": 3.88}, "sites": [["Ba", "2a", 0, 0, 0], ["Ba", "4i", 0, 0.326, 0], ["Pt", "4j", 0, 0.1624, 0.5], ["Au", "2c", 0.5, 0, 0.5]], "relaxed_in": "r²SCAN", "starting_structure": "a calculated one from the Alexandria database"}, "ground_state": {"method": "r²SCAN", "program": "our DFT code", "energy_above_hull_meV_per_atom": 50, "magnetic_order": "none"}, "run_times": {"this_property": ["Our DFT code, r²SCAN single point with Bader charges (6 atoms, 486 k-points): 26 s on 4 vCPUs (AMD EPYC)."]}}